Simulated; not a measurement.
{"step": "RuCl2(CO)3* → RuCl2(CO)2* + CO*", "covered_by": "Ru*, 24 in the cell, or 22.3 a nm²", "face": "RuAl(100)", "about": "Part of a network of reactions for the thermal atomic layer deposition of RuAl on itself. The slab was cut from the crystal at rev-vdW-DF2's lattice (a = 2.993 Å), and is 8.8 Å thick, with its lowest 57% of atoms held and Al outermost. In rev-vdW-DF2 it had the lowest surface energy of 8 endings of 5 low-index faces that aren't polar, each in its smallest cell, at chemical potentials midway between those of the film's equilibria with its two neighbouring solids. In rev-vdW-DF2's tests of this slab with Cl, CO and an adatom, a finer k-mesh than the energies' moved an energy of adsorption by up to 0.02 eV (0.9%), a wider cell (where the site was the same) by 0.02 eV (0.9%), and more held layers by 0.02 eV (1.2%), where the percentages are of those energies' mean size.", "method": "Plane-wave PAW DFT in our DFT code. rev-vdW-DF2 made the structures and vibrations, from starts that learned potentials proposed, and r²SCAN+rVV10, optB88-vdW and RPBE are single points on those structures. optB88-vdW is close kin to rev-vdW-DF2, so their agreement shows little. RPBE has no dispersion, so it binds large fragments too weakly, to the slab and to each other. A star marks what is adsorbed. Energies are electronic, with no zero-point energy unless they say so. PET-MAD ran with D3 dispersion. The slab is Al48Ru36, with its lowest 48 atoms held, in a cell of 1.07 nm² by 30 Å, with a dipole correction. Its k-mesh is 2×2 shifted for structures and 3×3 for energies, which are extrapolated from a Gaussian smearing of 0.2 eV. Each energy had a search for lower electronic states. rev-vdW-DF2's also tested for a magnet, and the other methods have spin only where it found one. In a bond or a structure the slab's atoms are marked (s) and the layer's (l), and z is from the slab's highest atom under the layer alone. Atoms count as bonded within 1.22 times the sum of their covalent radii plus 0.1 Å, and hollows of different stacking aren't told apart. Wavenumbers are with the slab held still, so by the reduced mass the stretch of a bond to one of its atoms is too low, by up to about half where that atom is much the lighter. The layer is held still too, so the stretch of a heavy atom's bond to one of its light atoms can be several times too low. The layer serves as the surface. Its atoms stay near their places in the lowest arrangement found in which all touch the slab, and none of the slab's moves by over about 1.8 Å. Each energy is taken against that layer alone. Whatever the equation names is added to the whole layer. Whether such a layer would form, or last at a process's temperature, isn't tested here. Each reactant and product is at its lowest found, in a cell of its own with the whole layer.", "the_layer_alone_in_rev-vdW-DF2": {"copies_by_their_bonds": {"Ru to 4 Al and 1 Ru": 12, "Ru to 1 Al": 12}, "contacts_of_bonding_length_between_copies": {"Ru–Ru": 96}}, "search": "The learned potential PET-MAD began 18 scans and 40 guesses with the bonds half made, and refined the lowest. DFT tried 2 of its lowest paths, and a lower one may exist. Moves between sites are taken to be faster than the step.", "known_errors": ["Against 15 barriers of small molecules on Ru, Rh, Ir and NiAl, derived from measurements (three are those of functionals that match molecular beams, one of them RPBE), the mean absolute error was 0.41 eV (46% of the mean size) in rev-vdW-DF2, 0.50 (55%) in r²SCAN+rVV10, 0.35 (39%) in optB88-vdW and 0.16 (18%) in RPBE. On average rev-vdW-DF2 put the 7 from the gas 0.56 eV (77%) too low, the 5 splittings on the surface 0.29 eV (31%) too low and the 3 recombinations 0.28 eV (22%) too high. In rev-vdW-DF2, 29 differences between them of over 0.2 eV (0.87 on average) were 58% off, and 86% had the right sign. So rev-vdW-DF2 missed our pass mark (0.2 eV and 25%, with differences under 50% off and 85% right in sign). RPBE met it. Trends between faces are barely tested. No measured case had a halogen, a precursor or a large ligand, or was on Mo or a silicide.", "In all 26 whole reactions that were checked against tabulated enthalpies (of metal halides, carbonyls and RuO₄), all four methods put the way from the gaseous precursor to the film too far uphill, by a mean 1.6 to 1.9 eV a molecule (47% to 57% of the mean size). Their spread doesn't show this error, and how it's shared among the steps is unknown.", "That check is of clean faces. Among spectators only two values were checked, water's binding among O on Ru and CO's barrier to burning among O on Rh (with 0.44 of a layer, against the measured 0.5), and the mean absolute error was 0.18 eV (20% of the mean size) in rev-vdW-DF2, 0.33 (37%) in r²SCAN+rVV10, 0.18 (21%) in optB88-vdW and 0.27 (30%) in RPBE. These are too few for a pass.", "A lower arrangement may exist. A fragment that is no step's reactant has seldom had such a start.", "Of 161 random states and tops on covered faces, a search twice as long from another seed found one lower by over 0.1 eV for 29 (18%), by 1.12 eV at most, and only a higher one for 25. It found one for 1 of the 2 that had none.", "In 14 random cases with no spin in the narrower cells, VASP's r²SCAN+rVV10 gave the saddles' heights over their two ends within 0.008 eV of this program's on average (1.0% of their mean size), and 0.04 eV at worst."], "outcome": "The top is a saddle that was converged on DFT's forces, with a negative curvature along its mode. DFT relaxations from its two sides gave the structures before and after it. Those could stop at 0.05 eV/Å, so either may be a shelf and no true minimum.", "top_above_the_reactants_eV": {"covered": {"rev-vdW-DF2": 0.42, "r²SCAN+rVV10": 0.33, "optB88-vdW": 0.35, "RPBE": 0.11, "range": "0.31 eV, 102% of their mean size (0.09 eV without RPBE)"}}, "top_above_the_free_molecule_eV": {"covered": {"rev-vdW-DF2": -6.73, "r²SCAN+rVV10": -6.61, "optB88-vdW": -6.53, "RPBE": -4.06, "range": "2.67 eV, 45% of their mean size (0.20 eV without RPBE)", "signs": "agree"}, "clean": {"rev-vdW-DF2": -3.74, "r²SCAN+rVV10": -3.91, "optB88-vdW": -3.79, "RPBE": -2.18}}, "rise_of_the_top_from_the_clean_face_eV": {"rev-vdW-DF2": -2.99, "r²SCAN+rVV10": -2.7, "optB88-vdW": -2.74, "RPBE": -1.88, "range": "1.11 eV, 43% of their mean size (0.29 eV without RPBE)", "signs": "agree"}, "rates": {"about": "By transition-state theory, at kT/h over the highest in free energy of the top and the two sides, with no tunnelling, diffusion or count of equivalent paths. Where two fragments meet, a constant is per site, and is to be multiplied by both coverages. The adsorbate's atoms vibrate harmonically on a rigid slab, with imaginary modes and those under 50 cm⁻¹ raised to that, which understates the entropy of what is loosely bound. They leave out the layer's own vibrations and the entropy of its arrangements. The products apart have no energy here, so no rise to them is counted.", "°C": [200, 300, 400], "forward": {"rev-vdW-DF2_zero_point_change_to_the_top_eV": -0.02, "rev-vdW-DF2_prefactor_over_the_top_at_300_°C_per_s": "1.2e+13", "log10_rate_constant_per_s": {"rev-vdW-DF2": [8.7, 9.5, 10.1], "r²SCAN+rVV10": [9.7, 10.3, 10.8], "optB88-vdW": [9.5, 10.2, 10.6], "RPBE": [12.0, 12.2, 12.4], "range": [3.3, 2.7, 2.3], "range_without_RPBE": [1.0, 0.8, 0.7]}}, "from_the_gas": {"about": "Of an ideal gas that is trapped at every collision, and then either leaves or takes this step, on 15 sites a nm².", "collisions_per_site_and_s_at_10_Pa": [5000.0, 4600.0, 4200.0], "log10_chance_per_collision": {"rev-vdW-DF2": [0.0, 0.0, 0.0], "r²SCAN+rVV10": [0.0, 0.0, 0.0], "optB88-vdW": [0.0, 0.0, 0.0], "RPBE": [0.0, 0.0, 0.0], "range": [0.0, 0.0, 0.0], "range_without_RPBE": [0.0, 0.0, 0.0]}}}, "in_rev-vdW-DF2": {"apart": {"RuCl2(CO)3*": "Ru to 2 Ru; C to 1 Ru (×2); O to 1 Ru (×2); Cl to 1 Ru (×2)"}, "along_the_path": {"before": {"eV_against_the_top_on_the_structures_mesh": -0.02, "parting_Ru1–C6_Å": 2.12, "bonded": "Ru to 4 Ru; C to 1 Ru (×2); O to 1 Ru; Cl to 1 Ru (×2)"}, "top": {"eV_against_the_top_on_the_structures_mesh": 0.0, "parting_Ru1–C6_Å": 2.42, "bonded": "Ru to 4 Ru; C to 1 Ru (×2); O to 1 Ru; Cl to 1 Ru (×2)"}, "after": {"eV_against_the_top_on_the_structures_mesh": -0.41, "parting_Ru1–C6_Å": 3.51, "bonded": "Ru to 4 Ru; C to 1 Ru; O to 1 Ru; C to 2 Ru; Cl to 1 Ru (×2)"}}, "at_the_top": {"bonds_to_the_slab_Å": {"Ru1–Ru(l)": [2.77, 2.85, 3.05, 3.06], "C4–Ru(l)": [1.99], "O5–Ru(l)": [2.18], "C6–Ru(l)": [1.91], "Cl8–Ru(l)": [2.29], "Cl9–Ru(l)": [2.29]}, "own_bonds_Å": {"Ru1–C2": 1.88, "C2–O3": 1.15, "Ru1–C4": 1.94, "C4–O5": 1.24, "Ru1–C6": 2.42, "C6–O7": 1.17, "Ru1–Cl8": 2.46, "Ru1–Cl9": 2.61}, "bader_charge_e": -1.14, "bader_charges_e": {"Ru1": 0.66, "C2": 0.98, "O3": -1.08, "C4": 0.55, "O5": -1.08, "C6": 0.78, "O7": -1.1, "Cl8": -0.4, "Cl9": -0.43}, "work_function_eV": {"the_layer_alone": 5.01, "with_it": 5.54}, "moment_of_the_cell_μB": {"the_layer_alone": 0.02, "with_it": 3.25}, "wavenumbers_cm-1": "108i 44 56 58 72 95 104 117 133 142 154 202 268 280 288 327 374 403 424 446 455 482 495 637 1432 1831 2012", "sum_of_the_atoms_moments_without_their_signs_μB": {"about": "Some moments are opposed, so a change in the cell's moment may be one of their order.", "the_layer_alone": 4.5, "with_it": 3.3}, "structure_Å": "Ru1 0.00 0.00 5.15; C2 -0.21 -0.53 6.94; O3 -0.39 -0.86 8.03; C4 -1.77 -0.69 4.80; O5 -2.60 -1.54 5.18; C6 1.00 -2.20 5.11; O7 1.30 -2.81 6.07; Cl8 -0.51 2.39 5.47; Cl9 2.50 0.66 5.53; Ru(l) 0.93 -1.79 3.25; Ru(l) -0.31 2.32 3.18; Ru(l) -1.81 0.02 2.95; Ru(l) 2.30 0.63 3.25; Ru(l) -3.25 -2.20 3.21"}}, "doubts": ["Some of these results are doubtful; see the notes after them."], "notes_on_the_results": {"doubts": ["In rev-vdW-DF2 1 of 4 starts of RuCl2(CO)3* didn't stay as they were. The lowest of those became Ru(CO)* + 2 CO* + 2 Cl*, 1.28 eV below the given state, which may be short-lived.", "On PET-MAD 82 of 112 starts of RuCl2(CO)3* broke up, so it may split as it lands. Its state is only the lowest that stayed whole.", "The top has a moment in r²SCAN+rVV10 that differs from rev-vdW-DF2's by over 2 μB, so that energy may include the slab's own magnetism.", "The layer itself may not last. In rev-vdW-DF2 a structure of it in which a copy rose out of contact with the slab lay 0.42 eV lower, and was set aside.", "The layer alone has a moment in r²SCAN+rVV10 that differs from rev-vdW-DF2's by over 2 μB, so that energy may include the slab's own magnetism."]}, "run_times": ["a search for a fragment's layers with the learned potential PET-MAD (109 atoms): 1,472 s on 16 vCPUs (AMD EPYC).", "anneals by molecular dynamics, and relaxations with a learned potential, and not DFT (108 atoms): 94 s on one shared H100.", "relaxations with a learned potential, and not DFT (108 atoms): 1 s on one shared H100.", "rev-vdW-DF2 relaxation of a slab in our DFT code, 4 runs (108 atoms): 149 to 585 s each on 16 vCPUs (AMD EPYC).", "rev-vdW-DF2 single point on a slab in our DFT code, with a search for lower electronic states, 4 runs (108 to 117 atoms): 185 to 853 s each on 32 vCPUs (AMD EPYC).", "a search for a fragment's poses with the learned potential PET-MAD (117 atoms): 1,972 s on 16 vCPUs (AMD EPYC).", "a search for a step's saddles with the learned potential PET-MAD (117 atoms): 2,215 s on 16 vCPUs (Intel Xeon).", "rev-vdW-DF2 search for a saddle and its ends in our DFT code, with the learned potential PET-MAD choosing the steps (117 atoms): 4,933 s on 16 vCPUs (Intel Xeon).", "r²SCAN+rVV10 single point on a slab in our DFT code, with a search for lower electronic states, 3 runs (108 to 117 atoms): 306 to 498 s each on 32 vCPUs (AMD EPYC, Intel Xeon).", "optB88-vdW single point on a slab in our DFT code, with a search for lower electronic states, 3 runs (108 to 117 atoms): 135 to 308 s each on 32 vCPUs (AMD EPYC).", "RPBE single point on a slab in our DFT code, with a search for lower electronic states, 3 runs (108 to 117 atoms): 188 to 621 s each on 32 vCPUs (AMD EPYC, Intel Xeon).", "rev-vdW-DF2 single point on a slab in our DFT code, with a search for lower electronic states, 2 runs (108 atoms): 293 to 555 s each on 16 vCPUs (AMD EPYC, Intel Xeon).", "rev-vdW-DF2 force constants of an adsorbate by finite differences in our DFT code, 2 runs (117 atoms): 2,764 to 3,863 s each on 16 vCPUs (Intel Xeon)."]}